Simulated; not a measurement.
{"material": "amorphous SiO₂/largely crystalline HfO₂ with an oxide layer of Ce, at 3.6×10¹⁴ cations/cm²", "family": "thinner and thicker dipole layers between amorphous silica and largely crystalline hafnia", "design": {"dopant": "Ce", "codopant": null, "share": 50, "cations": 4}, "added_cations_1e14_per_cm2": {"Ce": 3.63}, "method": "Learned potentials made this structure. NEP89 quenched the two films, and PET-MAD relaxed them, and then, with every mass set to 25 u, melted the middle of the stack at 5000 K, held it at 3200 K for 4.5 ps, cooled it to 1400 K in 9 ps and then to 100 K, and relaxed it. r²SCAN at 500 eV (PAW, Γ point, dipole correction) then relaxed it for up to 12 steps, towards 0.12 eV/Å. Atoms tagged 0 stayed where the potentials put them, and those tagged 2 moved as one body. The undoped stacks' and crystalline oxides' values were calculated beforehand in the DFT code, with the same PAW files. A threshold shift is the vacuum step of a blank, which is the same stack with a layer of HfO₂, less this stack's. The blank's layer has as many cations as this one. What HSE06 adds to the blank is taken from a blank with eight. No cell was tested for whether bonds still join the silica to the hafnia.", "check_against_measurements": "At this dose the method failed its check. With La, Al and Y, mean shifts from the blank were 0.165 V off, where predicting no shift gives 0.166, though the three came out in the measured order. From the stack with no layer, which wasn't the check's zero, they were 0.05 V off. The measured values were interpolated or scaled from other doses, and the other elements and quantities are unchecked at this one. No measured shift was compared for Ce.", "limits": "There is no silicon channel, gate metal or fixed charge, and the layer was put at the interface by hand. The potentials have no explicit long-range electrostatics. PET-MAD's energies favour large dipoles more than r²SCAN's do, so it probably exaggerates differences between layers. The slab's free faces can set its gap. The melt's height is fixed by an assumed volume for each oxide, which the added thickness mostly repeats.", "note": "This is one small glass. Its step scatters from glass to glass by 0.6 to 1.2 V, depending on the layer, so only the mean of many is a prediction. A state's shares are as the DFT code divides it among the atoms, and another division would give other shares.", "zero_of_the_shifts": "The blank only adds HfO₂ to HfO₂, which should shift nothing, yet its vacuum step lies 0.21 ± 0.05 V from that of the stack with no layer, for an unknown cause. So the zero of these shifts is unsure by about that much, and those from the blank were mostly more negative than the measured ones.", "threshold_shift_of_all_cells_V": {"mean": -0.343, "standard_error": 0.061, "cells": 125, "mean_from_the_stack_with_no_layer": -0.133}, "r2SCAN": {"vacuum_step_hafnia_less_silica_eV": -1.456, "slab_gap_eV": 2.13, "highest_filled_state_shares": {"O": 0.86, "Si": 0.0, "Hf": 0.03, "Ce": 0.11}, "lowest_empty_state_shares": {"O": 0.04, "Si": 0.0, "Hf": 0.0, "Ce": 0.96}, "threshold_shift_V": 0.045, "largest_force_left_eV_per_angstrom": 0.115, "dopants": {"Ce": {"effective_coordination_number": 4.54, "oxygen_bond_angstrom": 2.179, "share_of_its_oxygens_on_Si": 0.22, "share_of_its_oxygens_on_Hf": 0.72}}, "Si_O_Si_bridges": 46, "oxygens_on_one_Si": 4, "O_O_bonds": 0}, "structure_from_the_learned_potentials": {"cell_angstrom": [10.5, 10.5, 28.0], "elements": "O Si O Si O O Si Si O Si O Si O O O O Si O O O O Si Si O O O Si O O O O O Si O O O O Si O O O O Si O O Si Si Si O O O Si O O Si O O O O O O Si Si O O O O O Si Si Si Si O Hf O O Hf O O O Hf Hf O O O Hf O Hf O Hf O O Hf O O O O Hf O O O O O Hf Hf O O Hf Hf O O Hf Hf O Hf O O Hf O O O O O O O O Hf O Hf O Hf O O O O O O Hf O O O Hf Hf Hf O O Ce O O O O Ce Ce Ce O O", "tags": "001110000111110001010111100110010101011101101011111100110110000000000011112222222112121111212222121111112121222222222121111222211122121211112111111111111111", "positions_angstrom": [[10.264, 2.8, 5.35], [2.263, 7.018, 6.895], [4.742, 5.931, 12.009], [6.809, 10.138, 12.363], [3.263, 8.114, 11.077], [3.798, 2.827, 8.14], [10.419, 5.594, 7.39], [8.931, 3.667, 5.859], [3.517, 6.931, 5.892], [6.077, 6.371, 11.142], [5.606, 1.959, 9.724], [4.201, 2.75, 9.668], [9.01, 4.505, 11.781], [4.443, 10.18, 10.287], [2.628, 7.058, 8.475], [5.298, 7.05, 7.716], [6.586, 6.3, 8.308], [8.078, 9.278, 12.795], [7.691, 7.498, 8.373], [9.035, 6.788, 10.54], [1.378, 5.684, 6.712], [0.189, 0.853, 12.491], [4.666, 8.85, 11.152], [0.799, 3.353, 11.031], [0.336, 0.021, 11.098], [4.754, 1.205, 6.198], [3.985, 2.627, 6.535], [6.942, 10.471, 10.747], [1.635, 1.568, 12.74], [5.816, 10.239, 8.169], [1.142, 0.468, 5.98], [5.772, 7.837, 10.527], [9.658, 3.0, 8.42], [5.379, 9.22, 12.578], [2.437, 2.69, 5.987], [2.954, 3.912, 12.432], [10.167, 6.987, 8.167], [8.814, 6.102, 11.977], [4.297, 4.254, 10.204], [6.543, 0.951, 13.254], [7.506, 3.908, 5.073], [0.94, 8.123, 10.257], [5.789, 0.355, 9.677], [3.308, 9.922, 7.29], [9.526, 2.001, 12.35], [5.055, 7.336, 6.128], [0.328, 9.551, 9.793], [9.063, 7.614, 9.174], [6.488, 5.596, 9.782], [8.005, 0.151, 15.786], [9.299, 9.192, 9.42], [3.538, 5.019, 11.409], [1.452, 8.335, 6.387], [1.031, 9.946, 8.387], [2.294, 7.29, 10.064], [3.042, 2.048, 10.558], [5.306, 8.948, 5.905], [2.294, 5.84, 10.78], [7.201, 6.296, 12.298], [5.923, 6.235, 5.263], [10.247, 4.506, 8.572], [1.723, 9.815, 6.965], [6.281, 4.722, 5.834], [6.855, 5.044, 7.323], [4.933, 3.802, 5.906], [8.547, 2.899, 7.242], [9.44, 5.187, 6.169], [0.447, 2.175, 7.835], [0.943, 2.064, 6.266], [4.836, 10.209, 6.863], [2.122, 2.707, 11.716], [9.701, 3.179, 11.25], [8.046, 2.92, 15.509], [2.458, 1.18, 18.834], [0.692, 6.325, 22.864], [0.686, 8.767, 22.925], [9.441, 2.379, 22.503], [2.437, 6.374, 20.905], [4.187, 6.324, 22.862], [2.438, 1.126, 20.921], [2.437, 7.62, 22.494], [7.77, 4.168, 17.226], [9.097, 2.956, 18.132], [9.438, 9.099, 21.112], [9.438, 5.452, 17.183], [5.94, 2.379, 22.503], [4.199, 10.429, 19.294], [5.759, 1.29, 18.801], [4.583, 2.698, 15.362], [0.825, 9.092, 17.324], [5.935, 6.378, 20.904], [6.362, 2.719, 17.556], [0.69, 4.961, 21.387], [2.438, 3.844, 21.106], [7.689, 8.767, 22.927], [0.689, 3.523, 22.922], [6.169, 5.396, 17.05], [9.438, 7.622, 22.496], [3.998, 2.385, 18.472], [2.484, 7.843, 17.194], [7.744, 0.28, 19.032], [7.569, 7.802, 18.953], [0.596, 5.234, 19.301], [9.376, 6.766, 18.792], [4.188, 10.213, 21.403], [4.134, 7.716, 19.066], [9.441, 6.374, 20.908], [0.464, 4.043, 17.555], [7.69, 10.215, 21.406], [5.94, 3.849, 21.108], [7.69, 1.081, 22.88], [2.439, 2.376, 22.503], [0.688, 10.213, 21.404], [9.442, 3.845, 21.104], [7.692, 4.961, 21.385], [0.692, 1.08, 22.88], [4.186, 8.765, 22.924], [9.637, 1.191, 18.821], [4.19, 1.079, 22.879], [0.595, 8.605, 15.409], [4.237, 5.2, 19.148], [7.468, 8.025, 15.442], [0.957, 2.468, 18.743], [5.94, 9.103, 21.116], [7.692, 3.524, 22.918], [5.939, 1.13, 20.921], [5.938, 7.621, 22.494], [4.364, 8.982, 15.414], [7.453, 9.101, 17.224], [2.227, 5.006, 17.301], [4.188, 4.96, 21.386], [2.437, 9.099, 21.112], [7.657, 5.194, 19.204], [9.439, 1.126, 20.922], [0.387, 2.996, 15.854], [7.687, 6.326, 22.858], [0.702, 10.398, 19.302], [2.428, 6.505, 18.764], [0.699, 7.699, 18.904], [2.472, 10.452, 17.27], [4.188, 3.522, 22.919], [9.619, 1.57, 15.417], [4.06, 9.093, 17.49], [5.89, 6.554, 18.797], [9.674, 6.724, 13.149], [9.087, 2.591, 9.858], [9.357, 8.503, 14.389], [9.352, 8.424, 17.389], [10.268, 0.249, 13.924], [5.743, 0.031, 17.233], [5.759, 7.922, 17.229], [6.22, 1.435, 15.306], [4.248, 4.146, 16.845], [5.368, 7.336, 14.888], [4.221, 5.758, 15.291], [10.218, 0.508, 17.011]]}, "structure_after_r2SCAN": {"cell_angstrom": [10.5, 10.5, 28.0], "elements": "O Si O Si O O Si Si O Si O Si O O O O Si O O O O Si Si O O O Si O O O O O Si O O O O Si O O O O Si O O Si Si Si O O O Si O O Si O O O O O O Si Si O O O O O Si Si Si Si O Hf O O Hf O O O Hf Hf O O O Hf O Hf O Hf O O Hf O O O O Hf O O O O O Hf Hf O O Hf Hf O O Hf Hf O Hf O O Hf O O O O O O O O Hf O Hf O Hf O O O O O O Hf O O O Hf Hf Hf O O Ce O O O O Ce Ce Ce O O", "tags": "001110000111110001010111100110010101011101101011111100110110000000000011112222222112121111212222121111112121222222222121111222211122121211112111111111111111", "positions_angstrom": [[10.264, 2.8, 5.35], [2.263, 7.018, 6.895], [4.755, 5.879, 12.038], [6.959, 9.971, 12.272], [3.285, 8.087, 11.092], [3.798, 2.827, 8.14], [10.419, 5.594, 7.39], [8.931, 3.667, 5.859], [3.517, 6.931, 5.892], [6.078, 6.323, 11.138], [5.604, 1.93, 9.747], [4.201, 2.72, 9.668], [8.894, 4.335, 11.719], [4.467, 10.153, 10.298], [2.628, 7.058, 8.475], [5.298, 7.05, 7.716], [6.586, 6.3, 8.308], [8.173, 8.997, 12.622], [7.691, 7.498, 8.373], [9.029, 6.67, 10.504], [1.378, 5.684, 6.712], [0.257, 0.745, 12.486], [4.688, 8.828, 11.168], [0.777, 3.306, 11.077], [0.437, -0.011, 11.064], [4.754, 1.205, 6.198], [3.985, 2.627, 6.535], [7.0, 10.405, 10.68], [1.672, 1.509, 12.757], [5.816, 10.239, 8.169], [1.142, 0.468, 5.98], [5.77, 7.787, 10.534], [9.658, 3.0, 8.42], [5.46, 9.205, 12.553], [2.437, 2.69, 5.987], [2.95, 3.872, 12.432], [10.167, 6.987, 8.167], [8.807, 5.936, 11.917], [4.325, 4.218, 10.223], [6.873, 0.754, 13.236], [7.506, 3.908, 5.073], [0.957, 8.08, 10.264], [5.806, 0.33, 9.679], [3.308, 9.922, 7.29], [9.564, 1.85, 12.348], [5.055, 7.336, 6.128], [0.355, 9.507, 9.785], [9.062, 7.577, 9.186], [6.482, 5.569, 9.77], [8.172, -0.442, 15.754], [9.317, 9.142, 9.47], [3.545, 4.972, 11.413], [1.452, 8.335, 6.387], [1.031, 9.946, 8.387], [2.318, 7.265, 10.07], [3.03, 2.028, 10.548], [5.306, 8.948, 5.905], [2.325, 5.81, 10.773], [7.207, 6.2, 12.291], [5.923, 6.235, 5.263], [10.247, 4.506, 8.572], [1.723, 9.815, 6.965], [6.281, 4.722, 5.834], [6.855, 5.044, 7.323], [4.933, 3.802, 5.906], [8.547, 2.899, 7.242], [9.44, 5.187, 6.169], [0.447, 2.175, 7.835], [0.943, 2.064, 6.266], [4.836, 10.209, 6.863], [2.118, 2.66, 11.726], [9.687, 3.038, 11.258], [8.16, 2.368, 15.512], [2.593, 0.509, 18.807], [0.831, 5.653, 22.832], [0.825, 8.095, 22.894], [9.58, 1.707, 22.471], [2.576, 5.702, 20.874], [4.326, 5.652, 22.831], [2.577, 0.454, 20.89], [2.576, 6.948, 22.463], [7.902, 3.539, 17.241], [9.255, 2.254, 18.023], [9.577, 8.427, 21.081], [9.579, 4.798, 17.178], [6.079, 1.707, 22.472], [4.332, 9.759, 19.255], [5.889, 0.612, 18.763], [4.746, 2.086, 15.352], [0.946, 8.455, 17.246], [6.074, 5.706, 20.873], [6.506, 2.076, 17.569], [0.83, 4.289, 21.356], [2.577, 3.172, 21.074], [7.828, 8.095, 22.896], [0.828, 2.851, 22.89], [6.306, 4.753, 17.045], [9.577, 6.95, 22.464], [4.126, 1.704, 18.404], [2.602, 7.193, 17.134], [7.878, -0.39, 18.984], [7.703, 7.147, 18.919], [0.736, 4.591, 19.282], [9.518, 6.126, 18.764], [4.327, 9.541, 21.372], [4.264, 7.063, 19.014], [9.58, 5.702, 20.877], [0.615, 3.402, 17.56], [7.829, 9.543, 21.374], [6.079, 3.177, 21.077], [7.829, 0.409, 22.849], [2.578, 1.704, 22.472], [0.827, 9.541, 21.373], [9.581, 3.173, 21.072], [7.831, 4.289, 21.353], [0.831, 0.408, 22.848], [4.326, 8.093, 22.892], [9.785, 0.522, 18.796], [4.329, 0.407, 22.847], [0.688, 8.166, 15.302], [4.383, 4.541, 19.116], [7.584, 7.507, 15.345], [1.094, 1.81, 18.732], [6.079, 8.431, 21.084], [7.831, 2.852, 22.887], [6.078, 0.458, 20.89], [6.077, 6.949, 22.463], [4.506, 8.326, 15.35], [7.586, 8.458, 17.185], [2.375, 4.371, 17.299], [4.327, 4.288, 21.355], [2.576, 8.427, 21.081], [7.805, 4.524, 19.189], [9.578, 0.454, 20.891], [0.6, 2.414, 15.838], [7.826, 5.654, 22.827], [0.845, 9.728, 19.269], [2.55, 5.873, 18.733], [0.83, 7.053, 18.856], [2.607, 9.802, 17.231], [4.327, 2.85, 22.888], [9.747, 1.07, 15.489], [4.186, 8.434, 17.411], [6.022, 5.916, 18.77], [9.752, 6.445, 13.079], [9.117, 2.494, 9.834], [9.423, 8.212, 14.281], [9.483, 7.769, 17.337], [10.368, -0.022, 13.851], [5.875, -0.614, 17.179], [5.905, 7.272, 17.184], [6.369, 0.847, 15.297], [4.387, 3.509, 16.86], [5.527, 6.681, 14.813], [4.386, 5.115, 15.295], [10.371, -0.13, 16.99]]}, "run_times": ["melt and quench of 2 cells with the learned potential PET-MAD, 64 runs (156 atoms): 2,606 to 5,207 s each on 4 vCPUs (AMD EPYC, Intel Xeon).", "r²SCAN relaxation, 128 runs (156 atoms): 310 to 4,120 s each on 16 vCPUs (AMD EPYC, Intel Xeon).", "HSE06 single point, 4 runs (156 atoms): 414 to 1,351 s each on 16 vCPUs (AMD EPYC)."]}